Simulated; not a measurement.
{"formula": "CsCuZnS2", "space_group": "Cmme", "property": "band gap", "method": {"name": "HSE06, without phonons or spin–orbit coupling, but for the values that name the coupling", "program": "dft", "known_error": "In our tests on 80 compounds of Cu or Ag, HSE06 missed the measured gap by 0.35 eV on average, and was usually too narrow."}, "notes": ["Coordinates of k are in the reciprocal axes of the conventional cell."], "structure": {"cell": {"a": 5.965, "b": 13.583, "c": 5.93}, "sites": [["Cs", "4g", 0, 0.25, 0.2352], ["Cu", "4c", 0, 0, 0], ["Zn", "4b", 0.25, 0, 0.5], ["S", "8m", 0, 0.0977, 0.7155]], "relaxed_in": "r²SCAN+rVV10", "starting_structure": "a calculated one from the Alexandria database"}, "values": {"band_gap_eV": 3.19, "gap_type": "indirect", "valence_top_at": "zone-boundary point k = (0, 0, 0.5)", "conduction_bottom_at": "zone-boundary point k = (0, 1, 0)", "least_direct_gap_eV": 3.26, "least_direct_gap_at": "zone-boundary point k = (0, 1, 0)", "band_gap_with_spin_orbit_eV": 3.18}, "ground_state": {"method": "r²SCAN+rVV10", "program": "dft", "energy_above_hull_meV_per_atom": 6, "band_gap_eV": 2.25, "magnetic_order": "none"}, "notes_on_the_results": {"notes": ["The gap with spin–orbit coupling is HSE06's, less the 0.01 eV that the coupling takes from the gap in r²SCAN on this structure."]}, "run_times": {"this_property": ["HSE06 single point with band energies (10 atoms, 36 k-points, bands at 2 k-points): 12 s on 16 vCPUs (Intel Xeon).", "r²SCAN single point, 2 runs (10 atoms): 8 s (36 k-points) and 17 s (160 k-points) on 4 vCPUs (Intel Xeon).", "r²SCAN single point with band energies, 2 runs (10 atoms, 36 k-points): 14 s (bands at 15 k-points) and 17 s (bands at 63 k-points) on 4 vCPUs (Intel Xeon).", "r²SCAN+SOC single point with band energies (10 atoms, 36 k-points, with a search for the band edges over many further k-points): 13 s on 16 vCPUs (Intel Xeon).", "Together these used 10 vCPU-minutes.", "Of these, the runs added for a study of the band edges with spin–orbit coupling (methods run: r²SCAN, r²SCAN+SOC) used 7.2 vCPU-minutes.", "A calculation may also rest on runs that weren't added for it."]}}